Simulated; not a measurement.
{"material": "La(001) on Ti-ended Ti₅Si₃(10−11) (Mn₅Si₃ structure)", "family": "metal films on silicides and a germanide", "design": {"metal": "La(001)", "substrate": "Ti5Si3(10-11):Ti"}, "interface": "La(001) on Ti-ended Ti₅Si₃(10−11) (Mn₅Si₃ structure)", "metal_structure": "fcc", "model": "A clean film on a clean face, at 0 K. It is strained to a common cell with at least six of its atoms to a layer, and never to a smaller one or a multiple of that, even where the two lattices match, so it usually meets the face at many different sites. The work of adhesion is the work to part them, or twice the metal's surface energy if that is less. The contact angle follows from it by the Young–Dupré equation.", "method": "r²SCAN+rVV10 with PAW at 450 eV, in the DFT code. The learned potential PET-MAD searched for the face's reconstruction and the film's placing, and DFT relaxed the lowest that it found, with the ceramic's lower half held and the film's outer layers rigid. There is no dipole correction. Each material's crystal and surface energy, and an insulator's band edges, were calculated once beforehand, and aren't among this design's timed runs.", "check_against_measurements": {"summary": "No measurement of wetting was found for these crystals, so the values are unchecked. On insulating oxides and halides, the same method's changes were 0.73 J/m² off, against 0.84 for predicting none.", "properties": {}}, "warnings": ["This face's ending names its highest atoms, or an ionic crystal's highest cation, which needn't make up its whole outer plane.", "To fit the cell, the film is strained by over 7% in one direction, far more than a thick film would hold. The work to part is that strained film's, while the metal's surface energy, which sets the contact angle and caps the work of adhesion, is the unstrained one."], "caution": "Some of these results are doubtful; see the notes after them.", "work_of_adhesion_J_per_m2": 1.68, "work_to_part_J_per_m2": 2.58, "work_to_part_before_sides_relax_J_per_m2": 2.88, "work_to_part_by_PET_MAD_J_per_m2": 2.23, "given_back_as_sides_relax_J_per_m2": {"film": 0.23, "ceramic": 0.07}, "contact_angle_degrees": 0, "metal_surface_energy_J_per_m2": 0.84, "ceramic_surface_energy_mean_of_both_faces_J_per_m2": 2.6, "first_layer_above_highest_ceramic_atom_angstrom": 1.88, "first_layer_to_nearest_ceramic_atom": {"La–Ti": {"least_angstrom": 2.81, "mean_angstrom": 3.05, "film_atoms": 9, "film_atoms_near_the_least": 7, "near_means_within_angstrom": 0.35}, "La–Si": {"least_angstrom": 3.02, "mean_angstrom": 3.21, "film_atoms": 9, "film_atoms_near_the_least": 7, "near_means_within_angstrom": 0.35}}, "in_the_top_angstrom_of_a_cell_of_the_bare_face": "5 Ti and 2 Si", "area_angstrom2": 122.1, "film_principal_strains": [0.0934, -0.0932], "angle_as_laid_between_film_shortest_in_plane_bond_and_face_shortest_repeat_degrees": 43.4, "k_mesh": [3, 2, 1], "crystals": ["Ti₅Si₃ is indexed in P63/mcm, with a = 7.432 Å, c = 5.100 Å, as DFT relaxed it. It started from the Crystallography Open Database's entry 1541130, which PET-MAD relaxed first."], "structure_relaxed_by_PET_MAD": {"cell_angstrom": [[5.95, 6.771, 0.0], [-12.077, 6.771, 0.0], [0.0, 0.0, 32.046]], "elements": ["Ti", "Ti", "Ti", "Ti", "Si", "Si", "Ti", "Ti", "Ti", "Ti", "Si", "Si", "Ti", "Ti", "Si", "Si", "Ti", "Ti", "Ti", "Ti", "Si", "Si", "Ti", "Ti", "Ti", "Ti", "Si", "Si", "Ti", "Ti", "Si", "Si", "Ti", "Ti", "Ti", "Ti", "Si", "Si", "Ti", "Ti", "Ti", "Ti", "Si", "Si", "Ti", "Ti", "Si", "Si", "Ti", "Ti", "Ti", "Ti", "Si", "Si", "Ti", "Ti", "Ti", "Ti", "Si", "Si", "Ti", "Ti", "Si", "Si", "Ti", "Ti", "Ti", "Ti", "Si", "Si", "Ti", "Ti", "Ti", "Ti", "Si", "Si", "Ti", "Ti", "Si", "Si", "Ti", "Ti", "Ti", "Ti", "Si", "Si", "Ti", "Ti", "Ti", "Ti", "Si", "Si", "Ti", "Ti", "Si", "Si", "La", "La", "La", "La", "La", "La", "La", "La", "La", "La", "La", "La", "La", "La", "La", "La", "La", "La", "La", "La", "La", "La", "La", "La", "La", "La", "La", "La", "La", "La", "La", "La", "La", "La", "La", "La"], "positions_angstrom": [[-6.676, 4.083, 16.622], [2.382, 4.117, 16.718], [-1.983, 4.117, 16.483], [-4.863, 10.749, 16.391], [-6.875, 6.621, 16.239], [2.182, 6.694, 16.465], [-4.3, 6.171, 16.373], [4.804, 6.179, 16.312], [-2.841, 8.936, 15.59], [0.224, 2.184, 15.756], [-10.68, 6.516, 16.023], [-1.791, 6.552, 15.832], [0.167, 8.273, 15.626], [-8.807, 8.298, 15.655], [-4.382, 3.703, 15.445], [-7.378, 10.468, 15.482], [-8.755, 5.206, 14.799], [0.261, 5.25, 14.869], [-2.726, 1.798, 14.916], [-5.789, 8.565, 14.77], [-1.167, 10.086, 14.15], [1.878, 3.326, 14.239], [-5.742, 5.537, 14.19], [3.256, 5.558, 14.267], [-2.725, 4.843, 13.859], [-5.777, 11.669, 13.879], [-0.788, 0.518, 13.882], [-3.838, 7.234, 13.838], [-1.239, 7.591, 13.501], [-10.272, 7.584, 13.565], [1.342, 7.186, 13.452], [-7.683, 7.176, 13.445], [-3.555, 9.617, 12.855], [-0.474, 2.858, 12.872], [-4.909, 2.866, 12.832], [-7.994, 9.64, 12.859], [-3.847, 12.109, 12.263], [-0.776, 5.328, 12.275], [-7.202, 4.932, 12.14], [1.817, 4.928, 12.178], [3.284, 7.618, 11.849], [-5.744, 7.603, 11.824], [-4.618, 5.196, 11.841], [4.395, 5.203, 11.872], [-2.698, 6.938, 11.496], [-11.721, 6.952, 11.522], [-1.317, 9.173, 11.426], [1.751, 2.402, 11.449], [-2.664, 3.892, 10.842], [-5.728, 10.663, 10.842], [0.312, 7.279, 10.842], [-8.702, 7.279, 10.842], [-1.046, 1.991, 10.234], [-4.109, 8.762, 10.234], [-2.729, 11.002, 10.189], [0.335, 4.232, 10.189], [-5.611, 3.558, 9.853], [-8.675, 10.329, 9.853], [-6.757, 5.976, 9.799], [2.257, 5.976, 9.799], [-4.151, 6.239, 9.484], [4.862, 6.239, 9.484], [-4.619, 12.629, 9.426], [-1.555, 5.858, 9.426], [2.596, 8.317, 8.8], [-6.418, 8.317, 8.8], [-1.872, 8.34, 8.846], [1.192, 1.57, 8.846], [-3.726, 3.977, 8.15], [-6.789, 10.748, 8.15], [-4.187, 10.36, 8.166], [-1.124, 3.589, 8.166], [-8.678, 6.296, 7.784], [0.336, 6.296, 7.784], [-1.553, 10.703, 7.892], [1.511, 3.932, 7.892], [-5.612, 5.69, 7.456], [3.402, 5.69, 7.456], [-1.098, 1.095, 7.441], [-4.162, 7.866, 7.441], [0.352, 9.311, 6.953], [-8.661, 9.311, 6.953], [-5.584, 12.683, 6.923], [-2.52, 5.912, 6.923], [1.961, 7.46, 6.247], [-7.053, 7.46, 6.247], [-2.552, 2.793, 6.05], [-5.615, 9.564, 6.05], [-2.42, 9.091, 6.084], [0.644, 2.32, 6.084], [-3.617, 11.328, 5.814], [-0.553, 4.557, 5.814], [-7.057, 4.899, 5.5], [1.957, 4.899, 5.5], [-4.392, 4.437, 5.65], [-7.456, 11.208, 5.65], [-0.877, 15.763, 18.124], [-2.688, 12.108, 18.312], [3.036, 15.094, 18.334], [-4.38, 15.318, 18.7], [-5.82, 11.932, 19.163], [-7.696, 15.417, 18.505], [-2.959, 19.336, 19.394], [-10.763, 16.118, 18.286], [-6.238, 19.267, 18.314], [1.536, 16.101, 21.242], [0.247, 12.568, 20.132], [-1.201, 8.987, 21.012], [-1.97, 16.619, 21.473], [-2.947, 13.072, 21.306], [-5.356, 18.056, 21.155], [-6.39, 14.493, 21.481], [-8.675, 18.64, 20.577], [-10.082, 15.223, 21.309], [-0.881, 14.86, 23.931], [-2.184, 11.098, 23.931], [2.464, 14.108, 23.931], [-4.226, 15.612, 23.931], [-5.529, 11.851, 23.931], [-7.571, 16.365, 23.931], [-2.924, 19.374, 23.931], [-10.916, 17.117, 23.931], [-6.269, 20.126, 23.931], [1.442, 16.365, 26.546], [0.14, 12.603, 26.546], [-1.162, 8.841, 26.546], [-1.903, 17.117, 26.546], [-3.205, 13.355, 26.546], [-5.248, 17.869, 26.546], [-6.55, 14.108, 26.546], [-8.592, 18.622, 26.546], [-9.895, 14.86, 26.546]]}, "structure_relaxed_by_DFT": {"cell_angstrom": [[5.95, 6.771, 0.0], [-12.077, 6.771, 0.0], [0.0, 0.0, 32.046]], "elements": ["Ti", "Ti", "Ti", "Ti", "Si", "Si", "Ti", "Ti", "Ti", "Ti", "Si", "Si", "Ti", "Ti", "Si", "Si", "Ti", "Ti", "Ti", "Ti", "Si", "Si", "Ti", "Ti", "Ti", "Ti", "Si", "Si", "Ti", "Ti", "Si", "Si", "Ti", "Ti", "Ti", "Ti", "Si", "Si", "Ti", "Ti", "Ti", "Ti", "Si", "Si", "Ti", "Ti", "Si", "Si", "Ti", "Ti", "Ti", "Ti", "Si", "Si", "Ti", "Ti", "Ti", "Ti", "Si", "Si", "Ti", "Ti", "Si", "Si", "Ti", "Ti", "Ti", "Ti", "Si", "Si", "Ti", "Ti", "Ti", "Ti", "Si", "Si", "Ti", "Ti", "Si", "Si", "Ti", "Ti", "Ti", "Ti", "Si", "Si", "Ti", "Ti", "Ti", "Ti", "Si", "Si", "Ti", "Ti", "Si", "Si", "La", "La", "La", "La", "La", "La", "La", "La", "La", "La", "La", "La", "La", "La", "La", "La", "La", "La", "La", "La", "La", "La", "La", "La", "La", "La", "La", "La", "La", "La", "La", "La", "La", "La", "La", "La"], "positions_angstrom": [[-6.695, 4.038, 16.552], [2.407, 4.088, 16.656], [-1.933, 4.063, 16.419], [-4.821, 10.736, 16.306], [-6.895, 6.594, 16.235], [2.143, 6.679, 16.451], [-4.302, 6.158, 16.325], [4.78, 6.182, 16.271], [-2.842, 8.889, 15.605], [0.206, 2.108, 15.729], [-10.662, 6.508, 16.05], [-1.775, 6.522, 15.818], [0.154, 8.284, 15.581], [-8.805, 8.304, 15.619], [-4.347, 3.697, 15.45], [-7.336, 10.467, 15.474], [-8.758, 5.206, 14.759], [0.246, 5.229, 14.809], [-2.742, 1.766, 14.876], [-5.806, 8.533, 14.746], [-1.216, 10.062, 14.116], [1.838, 3.3, 14.21], [-5.746, 5.511, 14.174], [3.242, 5.534, 14.25], [-2.737, 4.842, 13.816], [-5.795, 11.664, 13.817], [-0.802, 0.507, 13.847], [-3.841, 7.233, 13.823], [-1.246, 7.568, 13.481], [-10.284, 7.558, 13.557], [1.332, 7.185, 13.432], [-7.688, 7.174, 13.433], [-3.574, 9.613, 12.834], [-0.491, 2.85, 12.861], [-4.926, 2.866, 12.837], [-7.998, 9.639, 12.868], [-3.849, 12.102, 12.254], [-0.783, 5.32, 12.258], [-7.208, 4.93, 12.136], [1.807, 4.922, 12.175], [3.287, 7.607, 11.847], [-5.737, 7.601, 11.829], [-4.618, 5.187, 11.837], [4.388, 5.189, 11.861], [-2.707, 6.938, 11.486], [-11.726, 6.945, 11.511], [-1.311, 9.175, 11.437], [1.758, 2.398, 11.46], [-2.664, 3.892, 10.842], [-5.728, 10.663, 10.842], [0.312, 7.279, 10.842], [-8.702, 7.279, 10.842], [-1.046, 1.991, 10.234], [-4.109, 8.762, 10.234], [-2.729, 11.002, 10.189], [0.335, 4.232, 10.189], [-5.611, 3.558, 9.853], [-8.675, 10.329, 9.853], [-6.757, 5.976, 9.799], [2.257, 5.976, 9.799], [-4.151, 6.239, 9.484], [4.862, 6.239, 9.484], [-4.619, 12.629, 9.426], [-1.555, 5.858, 9.426], [2.596, 8.317, 8.8], [-6.418, 8.317, 8.8], [-1.872, 8.34, 8.846], [1.192, 1.57, 8.846], [-3.726, 3.977, 8.15], [-6.789, 10.748, 8.15], [-4.187, 10.36, 8.166], [-1.124, 3.589, 8.166], [-8.678, 6.296, 7.784], [0.336, 6.296, 7.784], [-1.553, 10.703, 7.892], [1.511, 3.932, 7.892], [-5.612, 5.69, 7.456], [3.402, 5.69, 7.456], [-1.098, 1.095, 7.441], [-4.162, 7.866, 7.441], [0.352, 9.311, 6.953], [-8.661, 9.311, 6.953], [-5.584, 12.683, 6.923], [-2.52, 5.912, 6.923], [1.961, 7.46, 6.247], [-7.053, 7.46, 6.247], [-2.552, 2.793, 6.05], [-5.615, 9.564, 6.05], [-2.42, 9.091, 6.084], [0.644, 2.32, 6.084], [-3.617, 11.328, 5.814], [-0.553, 4.557, 5.814], [-7.057, 4.899, 5.5], [1.957, 4.899, 5.5], [-4.392, 4.437, 5.65], [-7.456, 11.208, 5.65], [-0.691, 15.78, 18.069], [-2.739, 12.055, 18.28], [3.22, 15.03, 18.343], [-4.318, 15.469, 18.602], [-5.831, 12.262, 19.046], [-7.739, 15.38, 18.547], [-3.127, 19.276, 19.387], [-10.766, 16.171, 18.266], [-6.255, 19.276, 18.306], [1.392, 16.21, 21.351], [0.169, 12.668, 20.096], [-1.167, 9.016, 21.284], [-1.958, 16.793, 21.388], [-3.03, 13.258, 21.399], [-5.431, 17.945, 21.463], [-6.453, 14.37, 21.51], [-8.755, 18.529, 20.878], [-9.9, 15.031, 21.42], [-0.92, 14.855, 23.9], [-2.223, 11.094, 23.9], [2.424, 14.103, 23.9], [-4.265, 15.608, 23.9], [-5.568, 11.846, 23.9], [-7.61, 16.36, 23.9], [-2.963, 19.369, 23.9], [-10.955, 17.112, 23.9], [-6.308, 20.122, 23.9], [1.403, 16.36, 26.515], [0.101, 12.598, 26.515], [-1.202, 8.837, 26.515], [-1.942, 17.112, 26.515], [-3.244, 13.351, 26.515], [-5.287, 17.865, 26.515], [-6.589, 14.103, 26.515], [-8.632, 18.617, 26.515], [-9.934, 14.855, 26.515]]}, "work_of_adhesion_is_capped": "The calculated work to part is larger than the metal's own work of cohesion, so the work of adhesion is the latter. The work to part is the interface's, and a margin of under about 0.1 J/m² doesn't settle which would break first.", "notes_on_the_results": {"warnings": ["The first layer's atoms have moved sideways against one another by 0.8 Å in rms, so that layer has turned or rearranged under the rest of the film, and the results are for that structure. In PET-MAD this placing takes 2.23 J/m² to part, against a median of 2.20 for all 16."]}, "run_times": ["search of a film's placings with PET-MAD (132 atoms): 115 s on 16 vCPUs (AMD EPYC).", "r²SCAN+rVV10 relaxation of a slab, 5 runs (36 to 132 atoms): 79 to 725 s each on 16 vCPUs (AMD EPYC, Intel Xeon)."]}